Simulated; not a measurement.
{"formula": "Mg2Ru2As", "space_group": "P4/mbm", "property": "orbital make-up of the electronic states", "method": {"name": "r²SCAN, with Löwdin's projections of the states", "program": "our DFT code", "known_error": "In our tests on 61 crystals, our DFT code and VASP agreed within 0.05 eV on a centre and 1 point on a share nine times in ten, but another choice of orbitals often changes a share by 10 to 60% of itself, and typically moves a centre by 0.1 eV, or by 0.3 for an early metal's d and 0.7 for a metal's p."}, "notes": ["Our DFT code projects the states on free atoms' orbitals, made orthogonal by Löwdin's method, and our own script averages over energy, so counts and shares are approximate.", "A shell's centre is the mean energy of the middle 80% of its filled states, over all its element's atoms, and its marks are the means around their 10% and 90% points. Its count includes its share of the bonds, so a formally empty shell has one too.", "Energies are from the Fermi level, and states are counted down to −12 eV, or −17 for As 4s and As 4p. A shell may have gaps between its marks, so its centre is a mean and needn't be a level. Weight in a distant band can pull a mark far out, and the centre too.", "Densities of states are of both spins, and are converged to about 5%, except beside narrow peaks and in dips. Those at the Fermi level are averaged over about 0.1 eV, so beside a steep edge they take in its tail.", "The rest of the states lies in shells that aren't named, such as most elements' outer s, or in no orbital, as between the atoms. Most metals' empty p shells aren't projected on, so their neighbours' counts and shares take in part of that weight."], "values": {"filled_shells": {"Ru 4d": {"electrons_per_atom": 7.7, "centre_eV": -2.44, "lower_mark_eV": -4.7, "upper_mark_eV": -0.7}, "As 4s": {"electrons_per_atom": 1.6, "centre_eV": -12.56, "lower_mark_eV": -13.0, "upper_mark_eV": -9.8}, "As 4p": {"electrons_per_atom": 3.6, "centre_eV": -5.03, "lower_mark_eV": -6.4, "upper_mark_eV": -2.8}}, "states_at_the_fermi_level_per_eV_per_atom": 0.28, "mean_states_per_eV_per_atom_in_ranges_from_the_fermi_level": {"−1.5 to 0 eV": 0.67, "−0.3 to 0 eV": 0.27, "0 to 0.3 eV": 0.33, "0 to 1.5 eV": 0.43}, "shares_at_the_fermi_level_percent": {"Ru 4d": 67, "As 4p": 14, "the rest": 19}, "states_at_the_fermi_level_per_eV_per_atom_of_its_element": {"Ru 4d": 0.48, "As 4s": 0.002, "As 4p": 0.19}}, "structure": {"cell": {"a": 6.197, "c": 4.313}, "sites": [["Mg", "4g", 0.1631, 0.6631, 0], ["Ru", "4h", 0.3545, 0.8545, 0.5], ["As", "2b", 0, 0, 0.5]], "relaxed_in": "r²SCAN", "starting_structure": "a calculated one from the Alexandria database"}, "ground_state": {"method": "r²SCAN", "program": "our DFT code", "energy_above_hull_meV_per_atom": 124, "magnetic_order": "none"}, "notes_on_the_results": {"notes": ["Within 1.5 eV of the Fermi level the density of states, per eV and atom and averaged over about 0.1 eV, is highest (1.14) at −0.70 eV. Within 1.5 eV of the Fermi level it is lowest (0.26) at −0.15 eV."]}, "run_times": {"this_property": ["Our DFT code, r²SCAN single point with density of states (10 atoms, 288 k-points, 1,815-point k-mesh for the density of states): 13 s on 16 vCPUs (AMD EPYC)."]}}